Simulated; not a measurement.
{"formula": "Sr2YNbO6", "space_group": "C2/m", "property": "phonon spectrum", "method": {"name": "harmonic phonons by finite displacements in r²SCAN", "program": "Our DFT code for the forces and phonopy 4.13 for the interpolation, with our own scripts for the force constants and sums", "known_error": "In our tests of r²SCAN, 11 of 136 crystals with a measured structure had an imaginary mode, and in 7 crystals whose lowest mode was at 20i to 73i cm⁻¹, VASP's lay within 9 cm⁻¹ of it."}, "notes": ["The force constants are from frozen waves at 6 distinct wavevectors, on a superlattice that is at least 11 Å across.", "The LO–TO splitting is from Born charges and ε∞ found by perturbation theory in our DFT code with r²SCAN.", "The zone's boundary is listed only where a wave doubles the cell.", "The dispersion's lines are in the reciprocal axes of the conventional cell, and run from Γ up to the wave that doubles the primitive cell. A point with * is interpolated, which is least sure for the lowest branches, and can make a real mode imaginary. At ζ = 0 the longitudinal modes have their shift for that direction.", "A negative frequency is an imaginary one.", "Wavevectors q are in the reciprocal axes of the conventional cell.", "The remaining notes are on the crystal's structure and ground state.", "In a wide-gap oxide of Ti, V, Nb, Ta, Mo or W, the gap in r²SCAN is typically 0 to 15% below the measured edge of absorption, by our tests."], "caution": "Some of these results are doubtful; see the notes after them.", "structure": {"cell": {"a": 10.048, "b": 5.847, "c": 5.879, "beta": 125.05}, "sites": [["Sr", "4i", 0.2481, 0, 0.7348], ["Y", "2a", 0, 0, 0], ["Nb", "2d", 0, 0.5, 0.5], ["O", "4i", 0.2665, 0, 0.1773], ["O", "8j", 0.0499, 0.2616, 0.3163]], "relaxed_in": "r²SCAN", "starting_structure": "a calculated one from the Alexandria database"}, "values": {"has_imaginary_modes": true, "most_imaginary_frequency_cm-1": -74, "most_imaginary_at": "q = (1, 0, 0)", "highest_frequency_cm-1": 795, "optical_frequencies_at_gamma_cm-1": [75, 77, 98, 132, 140, 150, 152, 170, 186, 192, 205, 224, 240, 265, 291, 308, 322, 335, 388, 397, 426, 493, 505, 534, 543, 552, 792], "frequencies_at_zone_boundary_cm-1": {"q = (1, 0, 0)": [-74, 62, 73, 111, 121, 124, 131, 141, 144, 146, 179, 192, 210, 220, 231, 276, 280, 287, 331, 361, 375, 392, 440, 441, 496, 500, 538, 555, 688, 782], "q = (1, 0, 1/2)": [31, 74, 83, 89, 96, 110, 111, 146, 170, 176, 193, 207, 214, 220, 237, 267, 273, 293, 322, 335, 360, 386, 443, 450, 514, 523, 532, 539, 737, 776], "q = (0, 0, 1/2)": [46, 65, 75, 90, 108, 108, 123, 129, 165, 182, 193, 200, 210, 226, 231, 264, 265, 320, 321, 321, 360, 371, 439, 455, 520, 523, 537, 538, 732, 777], "q = (1/2, 1/2, 0)": [54, 66, 90, 90, 117, 118, 138, 144, 178, 188, 197, 205, 225, 237, 246, 258, 269, 277, 329, 359, 360, 394, 413, 426, 510, 527, 535, 553, 734, 774], "q = (1/2, 1/2, 1/2)": [69, 77, 93, 106, 111, 115, 124, 142, 142, 160, 190, 191, 214, 234, 235, 254, 262, 297, 343, 359, 362, 373, 442, 442, 493, 509, 523, 551, 706, 775]}, "dispersion_cm-1": {"(ζ, 0, 0)": {"ζ = 0": [0, 0, 0, 75, 77, 98, 132, 150, 152, 152, 170, 186, 205, 223, 240, 265, 266, 298, 308, 334, 388, 397, 404, 426, 505, 533, 543, 552, 702, 792], "ζ = 1/2*": [-63, 72, 75, 106, 110, 118, 132, 137, 147, 164, 177, 198, 213, 219, 236, 266, 266, 293, 319, 346, 380, 410, 424, 428, 510, 526, 542, 564, 708, 794], "ζ = 1": [-74, 62, 73, 111, 121, 124, 131, 141, 144, 146, 179, 192, 210, 220, 231, 276, 280, 287, 331, 361, 375, 392, 440, 441, 496, 500, 538, 555, 688, 782]}, "(0, ζ, 0)": {"ζ = 0": [0, 0, 0, 75, 98, 122, 132, 140, 150, 152, 170, 186, 192, 224, 225, 265, 290, 291, 322, 335, 378, 388, 397, 426, 493, 534, 543, 552, 715, 792], "ζ = 1/2*": [60, 76, 92, 96, 107, 127, 138, 143, 152, 166, 191, 214, 224, 236, 250, 258, 270, 278, 312, 351, 357, 397, 421, 428, 488, 527, 527, 548, 722, 768], "ζ = 1": [-74, 62, 73, 111, 121, 124, 131, 141, 144, 146, 179, 192, 210, 220, 231, 276, 280, 287, 331, 361, 375, 392, 440, 441, 496, 500, 538, 555, 688, 782]}, "(0, 0, ζ)": {"ζ = 0": [0, 0, 0, 75, 77, 98, 132, 142, 150, 152, 172, 186, 198, 205, 240, 265, 273, 303, 308, 329, 388, 397, 419, 426, 505, 514, 543, 552, 717, 792], "ζ = 1/4*": [18, 57, 78, 102, 103, 117, 120, 129, 146, 148, 163, 190, 212, 217, 239, 264, 283, 300, 308, 321, 380, 388, 428, 441, 508, 516, 544, 549, 721, 789], "ζ = 1/2": [46, 65, 75, 90, 108, 108, 123, 129, 165, 182, 193, 200, 210, 226, 231, 264, 265, 320, 321, 321, 360, 371, 439, 455, 520, 523, 537, 538, 732, 777]}}, "density_of_states": {"bin_width_cm-1": 40, "percent_of_modes": [1, 6, 12, 10, 9, 9, 8, 5, 6, 5, 5, 2, 5, 8, 0, 0, 0, 2, 2, 3], "percent_imaginary": 0.6}, "mean_frequency_cm-1": null, "zero_point_energy_meV_per_atom": null, "vibrational_entropy_J_per_K_mol_atoms": null, "isochoric_heat_capacity_J_per_K_mol_atoms": null}, "ground_state": {"method": "r²SCAN", "program": "our DFT code", "energy_above_hull_meV_per_atom": 8, "magnetic_order": "none"}, "notes_on_the_results": {"notes": ["There are imaginary modes at 1 of the 6 wavevectors that were calculated. The lowest calculated mode is 74i cm⁻¹ at the zone-boundary point q = (1, 0, 0). It has 52% of its kinetic energy on O and 48% on Sr. O moves furthest. So the crystal would distort at 0 K, unless zero-point motion prevents it. Heat can make such a structure stable, which harmonic phonons can't show.", "The optical frequencies at Γ are without the shift of the longitudinal modes, which takes none above the highest.", "The sums over the modes don't count as values, since they need every mode to be real. With every imaginary mode, which is 0.6% of all, taken as a real one of the same size, the sums over the zone give a mean frequency of 297 cm⁻¹, a zero-point energy of 55.2 meV per atom, and at 298 K an entropy of 24.2 and a heat capacity of 20.5 J/(K·mol of atoms). The lowest gap in the spectrum runs from 457 to 488 cm⁻¹.", "The remaining notes are on the crystal's structure and ground state.", "The crystal lies 8 meV per atom above another structure of this formula, a measured one (COD 2100265) in space group P2_1/c."]}, "run_times": {"this_property": ["Our DFT code, r²SCAN single point, 85 runs: from 8 s (10 atoms, 4×4×4 k-mesh) to 42 s (20 atoms, 32 k-points) on 4 vCPUs, summing to 30 min.", "Our DFT code, r²SCAN DFPT permittivity and Born charges with their ground state (10 atoms, 4×4×4 k-mesh, further k-points of its own for the field's response): 18 s on 16 vCPUs (Intel Xeon).", "phonopy, phonon spectrum and thermal properties from given force constants (10 atoms): 5 s on 4 vCPUs (AMD EPYC).", "phonopy, phonon density of states from given force constants (10 atoms): 3 s on 4 vCPUs (AMD EPYC).", "phonopy, phonon dispersion from given force constants (10 atoms): 2 s on 4 vCPUs (AMD EPYC).", "Together these used 2.1 vCPU-hours."]}}